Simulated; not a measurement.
{"formula": "C10H20N2O8", "space_group": "Pc", "property": "relaxed structure and formation energy", "method": {"name": "r²SCAN+rVV10", "program": "dft", "known_error": "On molecular and organic crystals with hydrogen in our tests, none with a Hubbard U, it put 14 formation energies 0.1 eV per atom below their measured enthalpies, and made volumes 5% too small, on average. Its competing phases and elements may have used any of our builds. Put on one zero, their energies agreed within 0.13 meV per atom in nine of ten, but about one magnetic run in fifty ended in another state."}, "notes": ["The hull is built from a list of measured and predicted phases of these elements, in the same method. Most of those were relaxed by a learned potential and then loosely by DFT, which in a few left the potential's cell as it was.", "The formation energy leaves out zero-point energy, which matters with so much hydrogen, and in our tests those of compounds rich in N–H bonds lay 0.06 to 0.19 eV per atom below their measured enthalpies.", "The cohesive energy is relative to free atoms, and not to free molecules.", "An organic compound can lie far above the hull and still keep, since its bonds change only over high barriers.", "The groups are judged by their atoms' distances, and leave out bonds to metals.", "A label such as C1 counts that element's sites, in the structure's order.", "The formation energy is relative to graphite, H₂ molecules, O₂ molecules and N₂ molecules.", "Our list of phases has no other structure of this formula, so none was compared.", "In a crystal of molecules, the gap in r²SCAN+rVV10 was typically 35 to 45% narrower than by G₀W₀ in our tests."], "structure": {"cell": {"a": 8.987, "b": 6.738, "c": 11.376, "beta": 114.3}, "sites": [["C", "2a", 0, -0.0005, 0], ["C", "2a", 0.049, 0.2806, 0.1567], ["C", "2a", 0.1986, 0.2071, 0.2715], ["C", "2a", 0.393, 0.2636, 0.675], ["C", "2a", 0.4873, 0.1051, 0.6403], ["C", "2a", 0.5599, 0.4769, 0.1359], ["C", "2a", 0.6551, 0.3646, 0.602], ["C", "2a", 0.7704, 0.2197, 0.985], ["C", "2a", 0.8993, 0.1815, 0.4403], ["C", "2a", 0.9275, 0.1193, 0.0792], ["H", "2a", -0.0114, 0.3873, 0.1956], ["H", "2a", 0.004, 0.0955, 0.9241], ["H", "2a", 0.0912, 0.3637, 0.0939], ["H", "2a", 0.1246, 0.0444, 0.5613], ["H", "2a", 0.2273, 0.4426, 0.8757], ["H", "2a", 0.2207, 0.2139, 0.8856], ["H", "2a", 0.2856, 0.3124, 0.591], ["H", "2a", 0.3554, 0.2064, 0.7482], ["H", "2a", 0.4077, 0.0196, 0.0928], ["H", "2a", 0.4309, 0.4555, 0.2536], ["H", "2a", 0.4561, 0.4227, 0.0517], ["H", "2a", 0.4567, 0.2232, 0.4614], ["H", "2a", 0.5903, 0.0502, 0.7255], ["H", "2a", 0.6025, 0.4027, 0.8125], ["H", "2a", 0.6183, 0.0708, 0.5305], ["H", "2a", 0.6393, 0.3523, 0.1829], ["H", "2a", 0.6931, 0.4187, 0.5285], ["H", "2a", 0.7623, 0.3178, 0.6863], ["H", "2a", 0.9185, 0.464, 0.4293], ["H", "2a", 0.9941, 0.0412, 0.7296], ["O", "2a", 0.1954, 0.3361, 0.9184], ["O", "2a", 0.2054, 0.033, 0.3116], ["O", "2a", 0.3119, 0.3342, 0.3243], ["O", "2a", 0.6357, 0.1733, 0.983], ["O", "2a", 0.7509, 0.1814, 0.385], ["O", "2a", 0.7894, 0.3511, 0.9115], ["O", "2a", 0.8875, 0.0065, 0.6619], ["O", "2a", 0.9898, 0.3434, 0.4557], ["N", "2a", 0.4976, 0.4406, 0.7284], ["N", "2a", 0.5527, 0.1853, 0.5494]], "relaxed_in": "r²SCAN+rVV10", "before_relaxation": {"source": "a measured one from the Crystallography Open Database", "space_group": "Pc", "cell": {"a": 9.206, "b": 6.831, "c": 11.553, "beta": 115.56}, "sites": [["C", "2a", 0, 0.0018, 0], ["C", "2a", 0.0543, 0.2769, 0.1583], ["C", "2a", 0.2071, 0.2042, 0.2705], ["C", "2a", 0.3964, 0.2541, 0.6713], ["C", "2a", 0.4896, 0.0997, 0.638], ["C", "2a", 0.5567, 0.487, 0.1335], ["C", "2a", 0.653, 0.3581, 0.6026], ["C", "2a", 0.7758, 0.2212, 0.9879], ["C", "2a", 0.899, 0.1782, 0.4415], ["C", "2a", 0.9325, 0.1191, 0.0799], ["H", "2a", 0.0003, 0.3675, 0.1915], ["H", "2a", 0.0017, 0.0843, 0.9323], ["H", "2a", 0.0855, 0.3499, 0.1006], ["H", "2a", 0.1098, 0.0375, 0.5545], ["H", "2a", 0.2178, 0.438, 0.8712], ["H", "2a", 0.2318, 0.239, 0.8782], ["H", "2a", 0.3009, 0.2895, 0.5949], ["H", "2a", 0.3622, 0.2018, 0.7336], ["H", "2a", 0.4196, 0.0106, 0.0976], ["H", "2a", 0.4358, 0.481, 0.2332], ["H", "2a", 0.466, 0.446, 0.0553], ["H", "2a", 0.4818, 0.214, 0.4752], ["H", "2a", 0.578, 0.0533, 0.7159], ["H", "2a", 0.5848, 0.415, 0.7932], ["H", "2a", 0.6088, 0.097, 0.5292], ["H", "2a", 0.624, 0.3735, 0.1711], ["H", "2a", 0.6879, 0.4097, 0.5405], ["H", "2a", 0.748, 0.3246, 0.6798], ["H", "2a", 0.9258, 0.442, 0.4382], ["H", "2a", 0.9878, 0.035, 0.7242], ["O", "2a", 0.2002, 0.3366, 0.9099], ["O", "2a", 0.2095, 0.0391, 0.3168], ["O", "2a", 0.3236, 0.3225, 0.3143], ["O", "2a", 0.6457, 0.1759, 0.9873], ["O", "2a", 0.7544, 0.1765, 0.3815], ["O", "2a", 0.7915, 0.3521, 0.9155], ["O", "2a", 0.8956, 0.0083, 0.6606], ["O", "2a", 0.9864, 0.3387, 0.4634], ["N", "2a", 0.4974, 0.4319, 0.7251], ["N", "2a", 0.5541, 0.1793, 0.5496]]}}, "values": {"formation_energy_eV_per_atom": -0.573, "energy_above_hull_meV_per_atom": 127, "cohesive_energy_eV_per_atom": 4.48, "band_gap_eV": 5.22, "gap_is_direct": true, "least_direct_gap_eV": 5.22, "density_g_per_cm3": 1.57, "volume_Å3_per_atom": 7.85, "magnetic_order": "none", "covalent_groups_of_non_metals_per_formula_unit": {"C6H6O7": 1, "C4H12N2": 1, "H2O": 1}, "dimensions_of_bonding": 0, "is_polar": true, "nearest_neighbours_Å": {"H–O": 0.97, "H–N": 1.04, "C–H": 1.09, "C–O": 1.22}, "neighbours": {"C1 and C2": "2 H at 1.09 to 1.10 Å (107 to 108° apart) and 2 C at 1.50 to 1.54 Å (C–C–C 112 to 116°)", "C3, C8 and C9": "2 O at 1.22 to 1.33 Å (123 to 124° apart) and 1 C at 1.50 to 1.53 Å", "C4, C5, C6 and C7": "2 H at 1.09 Å (109 to 110° apart), 1 N at 1.49 Å and 1 C at 1.51 Å (N–C–C 109 to 111°)", "C10": "1 O at 1.42 Å and 3 C (1 at 1.53 and 2 at 1.54 Å)", "H1, H2, H3, H4, H7, H8, H9, H11, H13, H16, H17 and H18": "1 C at 1.09 to 1.10 Å", "H5, H6 and H20": "1 O at 0.97 to 0.98 Å, facing 1 O at 1.81 to 1.88 Å (O–H···O 145 to 169°)", "H10 and H15": "1 N at 1.04 to 1.05 Å, facing 1 O at 1.76 to 1.78 Å (N–H···O 152 to 164°)", "H12 and H14": "1 N at 1.05 to 1.06 Å, facing 1 O at 1.63 to 1.74 Å (N–H···O 163 to 169°)", "H19": "1 O at 1.00 Å, facing 1 O at 1.66 Å (O–H···O 167°)", "O1": "2 H at 0.97 Å (106° apart)", "O2, O3, O4, O5 and O6": "1 C at 1.22 to 1.28 Å", "O7 and O8": "1 H at 0.98 to 1.00 Å and 1 C at 1.33 to 1.42 Å", "N1 and N2": "2 H at 1.04 to 1.06 Å (107 to 108° apart) and 2 C at 1.49 Å (C–N–C 112°)"}, "lowest_mixture_of_other_formulas": [{"formula": "H2O", "space_group": "R-3", "share_of_atoms": 0.375, "formation_energy_eV_per_atom": -1.067, "structure_is_from": "the Materials Project"}, {"formula": "C", "share_of_atoms": 0.237}, {"formula": "(NH4)2CO3·H2O", "space_group": "Pnma", "share_of_atoms": 0.212, "formation_energy_eV_per_atom": -0.855, "structure_is_from": "OQMD"}, {"formula": "NH3·H2O", "space_group": "Pbca", "share_of_atoms": 0.175, "formation_energy_eV_per_atom": -0.675}], "energy_above_that_mixture_meV_per_atom": 127}, "measured": ["Measured at 298 K: a = 9.206 Å, b = 6.831 Å, c = 11.553 Å and β = 115.56° (Liu, Acta Crystallographica E, 2010; COD 2227006). The relaxed volume is 4.2% smaller. In the measured cell, the relaxed fractional coordinates put every atom but H within 0.18 Å of its measured place, and every H within 0.30 Å. A measured place of H is often rough, above all where it was found with X-rays, which hardly see H and put it too near the atom that it is bonded to."], "notes_on_the_results": {"notes": ["DFT reaches this structure both by itself and after a learned potential has taken the relaxation's first steps. No distortion of lower symmetry was looked for, except any that an order of spins or orbitals brings, so the crystal may be unstable against one.", "The strongest bonds, judged by their lengths, form separate C₆H₆O₇, C₄H₁₂N₂ and H₂O groups, and the shortest contact between those is H–O at 1.63 Å. Between atoms other than H it is O–O at 2.64 Å.", "No moments survive from a start with parallel spins.", "The band gap is direct, at Γ."]}, "run_times": {"relaxation_and_ground_state": ["The learned potential PET-MAD, first guess at the structure, which DFT may not use (80 atoms): 70 s on 4 vCPUs (AMD EPYC).", "r²SCAN+rVV10 single point, 2 runs (80 atoms, 18 k-points, spin-polarised): 35 to 41 s each on 16 vCPUs (Intel Xeon).", "r²SCAN+rVV10 relaxation, 4 runs (80 atoms): from 26 s (12 k-points, 6 steps) to 73 s (72 k-points, 2 steps) on 16 vCPUs, summing to 3.1 min.", "r²SCAN+rVV10 single point with band energies, 2 runs (80 atoms, 18 k-points): 29 s (bands at 55 k-points) and 34 s (bands at 11 k-points) on 16 vCPUs.", "Together these used 91 vCPU-minutes."]}}